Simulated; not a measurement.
{"material": "Au3In2", "space_group": "P-3m1 (164)", "method": "Plane-wave PAW DFT in our DFT code, on a perfect, fully ordered crystal, which may really be disordered, or stable only at another pressure or temperature. The main method, r²SCAN, relaxed it at 0 K within its space group, and searched its primitive cell for a lower electronic or magnetic state. Its Fermi surface is in r²SCAN, PBEsol, LAK (the meta-GGA of Lebeda, Aschebrock and Kümmel), HSE06 and r²SCAN with spin–orbit coupling, all from that structure and any moments, with no further search. Spin–orbit coupling is left out unless it's named. The interpolated bands were cut into sheets at a row of energies, for a thermal mean at 295 K, and Chambers's formula was summed over the electrons' semiclassical orbits on them, without magnetic breakdown. Except in any section on phonons, the scattering isn't calculated. Every state is assumed to have either the same mean free path λ or the same relaxation time, whose size then cancels from the weak-field Hall coefficient. In PBEsol and r²SCAN with spin–orbit coupling the sheets are the program's coarser ones, since the run with the usual ones failed. The Hall tensors for assumed scattering in PBEsol and r²SCAN with spin–orbit coupling, at 295 K, and any bands' parts of them, come instead from further runs, in which our own code summed the weak-field limit of Chambers's formula over the sheets' triangles, with no orbits. Those sheets were cut at the usual accuracy, though in PBEsol and r²SCAN with spin–orbit coupling without the program's optional refinement.", "definitions": "The Hall tensor R is that of E = (R B) × J, and is negative for electrons. Its mean is a third of its trace. The Hall density is 1/|eR|, from that mean, and counts the carriers only for a single round pocket. ρλ is the resistivity times an equal path, and its mean is that of the mean conductivity. The Hall mobility is the size of the mean R over the mean resistivity, so in an anisotropic metal it mixes directions. It's left out where the anisotropy is extreme, or puts it above the mobility for every choice of axes. The ballistic conductance is per area of the named plane. x lies along a, y in the plane of a and b, and z at right angles to both.", "tests": "Our tests, as shares of a Hall tensor's largest component (or of 0.5e-10 m³/C, if that is more), for assumed scattering: in the main method, finer meshes and sheets moved about 4,000 metals' tensors at 0 K by a median 0.3%, about one in 100 by over 10%, and the worst by 56%. Our own sum over the triangles stands in for the orbits where the usual sheets failed, where ρλ differs over tenfold between directions, or where the tensors at 0 and 295 K lie very far apart. In PBEsol, VASP with BoltzTraP2 repeated 131 cells of up to 8 atoms within a median 2.5% for equal paths and 5% for equal times, though a tenth were over about 20% off, and the worst 73%. The finer settings moved the mean transverse magnetoresistance at 100 T nm by a median 0.3% of itself and up to 20%, where it's over 0.001%. HSE06's k-mesh is twice as coarse as the others', and neither it nor the phonons' meshes were tested.", "lab_check": "Our Hall coefficients missed their lab check, which was fixed beforehand for equal paths. In 15 nonmagnetic compounds at room temperature, two of them silicides and none an aluminide, the main method's differed from the measured ones by a median 59%, with one sign wrong, and 5 of 14 elements' signs were wrong too. For equal times the compounds' differed by 57%, with no sign wrong. With the phonons' own scattering they differed by 39%, with no sign wrong, in the 14 that gave a value. Most of the measurements are of films or were read off figures, and three doubtful ones were left out. Other studies of three of our worst misses, which we looked for only afterwards, differ from those used by up to tenfold and lie nearer to ours, so these figures may overstate our errors up to twofold.", "series": ["The Au–In system: Hall coefficients"], "doubts": ["Some of these results are doubtful; see the notes after them."], "with_the_phonons'_scattering": {"method": "The linearised Boltzmann equation was solved at 295 K, at each functional's own 0 K lattice and without spin–orbit coupling, with harmonic phonons and their couplings from density-functional perturbation theory. It leaves out thermal expansion, anharmonicity, defects and all other scattering. The mean free path is ρλ over the resistivity, averaged over three axes.", "no_result": {"r²SCAN": "Its harmonic phonons have imaginary modes, of up to 3.1i meV, beside which the scattering has no converged value."}}, "Hall_coefficient_at_295_K_for_assumed_scattering_1e-10_m3_C": {"r²SCAN": {"equal_mean_free_paths": {"field along a": 0.553, "field along c": 0.769, "mean": 0.625}, "equal_relaxation_times": {"field along a": 0.913, "field along c": 0.852, "mean": 0.892}}, "PBEsol": {"equal_mean_free_paths": {"field along a": 0.533, "field along c": 0.861, "mean": 0.643}, "equal_relaxation_times": {"field along a": 0.761, "field along c": 0.832, "mean": 0.785}}, "LAK": {"equal_mean_free_paths": {"field along a": 0.678, "field along c": 0.685, "mean": 0.681}, "equal_relaxation_times": {"field along a": 1.3, "field along c": 0.895, "mean": 1.17}}, "HSE06": {"equal_mean_free_paths": {"field along a": 0.86, "field along c": 1.03, "mean": 0.916}, "equal_relaxation_times": {"field along a": 1.08, "field along c": 1.18, "mean": 1.12}}, "r²SCAN with spin–orbit coupling": {"equal_mean_free_paths": {"field along a": 0.822, "field along c": 1.01, "mean": 0.884}, "equal_relaxation_times": {"field along a": 1.07, "field along c": 1.14, "mean": 1.09}}}, "its_mean_for_equal_paths": {"sign": "All 5 methods with a value have it positive, though they share that assumption.", "range_across_methods_1e-10_m3_C": 0.291, "as_percent_of_their_mean_size": 39.0}, "from_that_mean": {"r²SCAN": {"sign": "as of holes", "Hall_density_1e22_per_cm3": 9.98, "Hall_density_per_atom": 2.12, "Hall_mobility_for_each_nm_of_path_cm2_V_s": 0.486}, "PBEsol": {"sign": "as of holes", "Hall_density_1e22_per_cm3": 9.71, "Hall_density_per_atom": 2.06, "Hall_mobility_for_each_nm_of_path_cm2_V_s": 0.517}, "LAK": {"sign": "as of holes", "Hall_density_1e22_per_cm3": 9.17, "Hall_density_per_atom": 1.94, "Hall_mobility_for_each_nm_of_path_cm2_V_s": 0.498}, "HSE06": {"sign": "as of holes", "Hall_density_1e22_per_cm3": 6.81, "Hall_density_per_atom": 1.45, "Hall_mobility_for_each_nm_of_path_cm2_V_s": 0.69}, "r²SCAN with spin–orbit coupling": {"sign": "as of holes", "Hall_density_1e22_per_cm3": 7.06, "Hall_density_per_atom": 1.5, "Hall_mobility_for_each_nm_of_path_cm2_V_s": 0.663}}, "by_band_in_r²SCAN_for_equal_paths": {"about": "The bands near the Fermi level, upwards in energy, but for those with next to no part. Two that a screw axis sticks together on a face of the zone count as one.", "bands": [{"percent_of_the_conductivity": 10.0, "part_of_the_mean_Hall_coefficient_1e-10_m3_C": 0.686}, {"percent_of_the_conductivity": 24.3, "part_of_the_mean_Hall_coefficient_1e-10_m3_C": 0.873}, {"percent_of_the_conductivity": 44.6, "part_of_the_mean_Hall_coefficient_1e-10_m3_C": 1.26}, {"percent_of_the_conductivity": 21.2, "part_of_the_mean_Hall_coefficient_1e-10_m3_C": -2.19}]}, "magnetoresistance": {"about": "The rise of the resistivity in a field, in % and to no finer than 0.001, for equal paths. It depends only on the field times the path. A mean is over fields and currents along x, y and z. These values have no lab check.", "transverse_mean": {"r²SCAN": {"100 T nm": 1.7, "1000 T nm": 49.0}, "PBEsol": {"100 T nm": 1.9, "1000 T nm": 50.0}, "LAK": {"100 T nm": 1.6, "1000 T nm": 47.0}, "HSE06": {"100 T nm": 1.7, "1000 T nm": 47.0}, "r²SCAN with spin–orbit coupling": {"100 T nm": 1.6, "1000 T nm": 48.0}}, "longitudinal_mean": {"r²SCAN": {"100 T nm": 0.98, "1000 T nm": 21.0}, "PBEsol": {"100 T nm": 1.1, "1000 T nm": 23.0}, "LAK": {"100 T nm": 0.84, "1000 T nm": 19.0}, "HSE06": {"100 T nm": 0.92, "1000 T nm": 20.0}, "r²SCAN with spin–orbit coupling": {"100 T nm": 0.88, "1000 T nm": 20.0}}, "in_r²SCAN_at_100_T_nm": {"field along x": {"current along x": 0.77, "current along y": 1.3, "current along z": 2.9}, "field along y": {"current along x": 1.3, "current along y": 0.78, "current along z": 2.9}, "field along z": {"current along x": 0.98, "current along y": 0.98, "current along z": 1.4}}}, "Fermi_surface": {"r²SCAN": {"rho_lambda_1e-16_ohm_m2": {"along a": 11.9, "along c": 15.2, "mean": 12.9}, "mean_speed_1e5_m_s": 12.3, "ballistic_conductance_1e15_S_m2": {"(0001)": 0.51, "(10-10)": 0.607, "(11-20)": 0.59, "(10-11)": 0.598}}, "PBEsol": {"rho_lambda_1e-16_ohm_m2": {"along a": 11.7, "along c": 14.1, "mean": 12.4}, "mean_speed_1e5_m_s": 11.7, "ballistic_conductance_1e15_S_m2": {"(0001)": 0.54, "(10-10)": 0.62, "(11-20)": 0.604, "(10-11)": 0.617}}, "LAK": {"rho_lambda_1e-16_ohm_m2": {"along a": 12.3, "along c": 17.4, "mean": 13.7}, "mean_speed_1e5_m_s": 12.3, "ballistic_conductance_1e15_S_m2": {"(0001)": 0.461, "(10-10)": 0.583, "(11-20)": 0.565, "(10-11)": 0.565}}, "HSE06": {"rho_lambda_1e-16_ohm_m2": {"along a": 12.1, "along c": 16.3, "mean": 13.3}, "mean_speed_1e5_m_s": 13.5, "ballistic_conductance_1e15_S_m2": {"(0001)": 0.484, "(10-10)": 0.592, "(11-20)": 0.575, "(10-11)": 0.579}}, "r²SCAN with spin–orbit coupling": {"rho_lambda_1e-16_ohm_m2": {"along a": 12.2, "along c": 16.5, "mean": 13.3}, "mean_speed_1e5_m_s": 11.8, "ballistic_conductance_1e15_S_m2": {"(0001)": 0.477, "(10-10)": 0.59, "(11-20)": 0.574, "(10-11)": 0.576}}}, "at_0_K": {"Hall_coefficient_1e-10_m3_C": {"r²SCAN": {"equal_mean_free_paths": {"field along a": 0.534, "field along c": 0.758, "mean": 0.609}, "equal_relaxation_times": {"field along a": 0.917, "field along c": 0.85, "mean": 0.895}}}, "largest_change_of_a_component_with_finer_meshes_and_sheets_in_r²SCAN": {"equal_mean_free_paths": {"1e-10_m3_C": 0.0, "percent_of_the_largest_component": 0.0}, "equal_relaxation_times": {"1e-10_m3_C": 0.001, "percent_of_the_largest_component": 0.1}}}, "copper_calculated_likewise": {"Hall_coefficient_at_295_K_1e-10_m3_C": {"with_the_phonons'_scattering": {"r²SCAN": -0.399, "PBEsol": -0.389, "RPBE": -0.477}, "equal_mean_free_paths": {"r²SCAN": -0.357, "PBEsol": -0.358, "LAK": -0.35, "HSE06": -0.375}, "equal_relaxation_times": {"r²SCAN": -0.452, "PBEsol": -0.453, "LAK": -0.444, "HSE06": -0.472}}, "transverse_magnetoresistance_at_100_T_nm_percent": {"r²SCAN": 0.027, "PBEsol": 0.027, "LAK": 0.027, "HSE06": 0.028}}, "structure_in_r²SCAN": {"conventional_cell": {"lengths_A": [4.629, 4.629, 5.7138], "angles_deg": [90.0, 90.0, 120.0]}, "primitive_vectors_A": [[4.629, 0.0, 0.0], [-2.3145, 4.0089, 0.0], [0.0, 0.0, 5.7138]], "fractional_sites": [["Au", 0.0, 0.0, 0.0], ["Au", 0.3333, 0.6667, 0.1931], ["Au", 0.6667, 0.3333, 0.8069], ["In", 0.3333, 0.6667, 0.6786], ["In", 0.6667, 0.3333, 0.3214]]}, "notes_on_the_results": {"doubts": ["Its lattice has imaginary harmonic phonons at 295 K in r²SCAN, of up to 3.1i meV. Whether the real crystal keeps this structure wasn't calculated. In r²SCAN the program warned that its phonons hadn't converged with their meshes.", "In r²SCAN its bands' parts of the mean Hall coefficient for equal paths nearly cancel, so unequal scattering could change even its sign."]}, "run_times": ["r²SCAN relaxation of the crystal, with a search for lower electronic states, in our DFT code (5 atoms): 56 s on 32 vCPUs (AMD EPYC).", "r²SCAN Fermi sheets at 295 K, with their orbits in a magnetic field, in our DFT code (5 atoms): 294 s on 16 vCPUs (Intel Xeon).", "r²SCAN Fermi sheets at 0 K, with their orbits in a magnetic field, in our DFT code, 2 runs (5 atoms): 30 to 46 s each on 16 vCPUs (AMD EPYC, AMD EPYC 9755).", "PBEsol Fermi sheets at 295 K, with their orbits in a magnetic field, in our DFT code, in which at least one calculation stopped for want of memory: 52 s on 16 vCPUs (AMD EPYC).", "PBEsol Fermi sheets at 295 K, with their orbits in a magnetic field, in our DFT code (5 atoms): 25 s on 16 vCPUs (Intel Xeon).", "LAK Fermi sheets at 295 K, with their orbits in a magnetic field, in our DFT code (5 atoms): 244 s on 16 vCPUs (AMD EPYC 9755).", "HSE06 Fermi sheets at 295 K, with their orbits in a magnetic field, in our DFT code (5 atoms): 168 s on 16 vCPUs (Intel Xeon).", "r²SCAN with spin–orbit coupling Fermi sheets at 295 K, with their orbits in a magnetic field, in our DFT code, in which at least one calculation stopped for want of memory: 67 s on 16 vCPUs (AMD EPYC).", "r²SCAN with spin–orbit coupling Fermi sheets at 295 K, with their orbits in a magnetic field, in our DFT code (5 atoms): 97 s on 16 vCPUs (Intel Xeon).", "r²SCAN phonons and their Hall coefficient, in our DFT code (5 atoms): 1,555 s on 32 vCPUs (AMD EPYC).", "PBEsol Fermi sheets at 295 K, for the sum over their triangles, in our DFT code (5 atoms): 21 s on 16 vCPUs (Intel Xeon).", "r²SCAN with spin–orbit coupling Fermi sheets at 295 K, for the sum over their triangles, in our DFT code (5 atoms): 35 s on 16 vCPUs (AMD EPYC)."]}